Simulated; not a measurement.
{"formula": "Sr2NiAgP2", "space_group": "P-6m2", "property": "plasma frequency and Fermi velocity", "method": {"name": "r²SCAN", "program": "The DFT code and BoltzTraP2 26.3.1", "known_error": "In our tests on 28 metals, its plasma frequencies missed the measured ones by 13% in the median and were mostly too high, most of all in the magnets Fe and FeSn, at 1.7 and 2.6 times the measured."}, "notes": ["BoltzTraP2 interpolated the bands from 312 irreducible k-points. The sums over the Fermi surface are at 300 K, without spin–orbit coupling. The plasma frequency is Drude's, unscreened. All electrons are taken to have one mean free path λ, which isn't calculated. Correlations that make electrons heavier are left out."], "values": {"plasma_frequency_eV": 3.38, "rms_fermi_velocity_1e5_m_per_s": 5.42, "resistivity_times_mean_free_path_1e-16_ohm_m2": 26.5, "lowest_plasma_frequency_eV": 0.3, "highest_plasma_frequency_eV": 4.13, "resistivity_times_mean_free_path_along_best_axis_1e-16_ohm_m2": 17.9, "resistivity_times_mean_free_path_along_worst_axis_1e-16_ohm_m2": 621}, "structure": {"cell": {"a": 4.15, "c": 8.74}, "sites": [["Sr", "2g", 0, 0, 0.2373], ["Ni", "1c", "1/3", "2/3", 0], ["Ag", "1f", "2/3", "1/3", 0.5], ["P", "1d", "1/3", "2/3", 0.5], ["P", "1e", "2/3", "1/3", 0]], "relaxed_in": "r²SCAN", "starting_structure": "a calculated one from the Open Quantum Materials Database"}, "ground_state": {"method": "r²SCAN", "program": "dft", "energy_above_hull_meV_per_atom": 96, "magnetic_order": "none"}, "notes_on_the_results": {"notes": ["The plasma frequency is 4.13 eV in the ab plane and 0.30 along c, with a root mean square of 3.38. On their own k-mesh, these sums have 0.32 states per eV and atom at the Fermi level.", "The resistivity times λ is 17.9 × 10⁻¹⁶ Ω m² in the ab plane and 621 along c, with a harmonic mean of 26.5."]}, "run_times": {"this_property": ["r²SCAN single point with band energies, 2 runs (6 atoms, 500 k-points): 14 s (bands at 64 k-points) and 16 s (bands at 150 k-points) on 4 vCPUs (AMD EPYC).", "r²SCAN single point with band energies, 3 runs (6 atoms, 500 k-points): from 6 s (bands at 320 k-points) to 9 s (bands at 312 k-points) on 16 vCPUs (AMD EPYC), summing to 24 s.", "BoltzTraP2, band interpolation and Boltzmann transport, 3 runs (6 atoms, 4 bands): from 5 s (150 irreducible k-points) to 6 s (64 irreducible k-points) on 4 vCPUs (Intel Xeon), summing to 16 s.", "Together these used 9.5 vCPU-minutes."]}}